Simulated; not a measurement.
{"formula": "ReFeP", "space_group": "Pnma", "property": "Mössbauer parameters", "of": {"nucleus": "57Fe"}, "method": {"name": "r²SCAN", "program": "dft", "known_error": "In our tests its isomer shifts missed 37 measured ones by 0.07 mm/s on average, and its splittings were typically a quarter off, but far more in FeSi, FeP and FeSe and where d orbitals are nearly degenerate."}, "notes": ["The parameters are for atoms at rest. Velocities are for the γ ray of 14.41 keV. The splitting has the sign of eQVzz, for the excited level's tabulated quadrupole moment Q of +160 mb (Stone, IAEA, INDC(NDS)-0833, 2021).", "The isomer shift is against α-iron, at room temperature, from the density at the nucleus by a straight line that is fitted to the measured shifts of 37 sites.", "Spin–orbit coupling is left out, which can move the gradients at and beside Re. In our tests it moved some heavy elements' by next to nothing, and Bi's in Bi₂Se₃ by over half.", "Where the asymmetry is near 1, the signs and Vzz's axis say little.", "The remaining notes are on the crystal's structure and ground state.", "r²SCAN puts the magnetic metals Cr, Fe and Co too low in energy beside many of their compounds, so one that has been made can seem unstable, most of all where that element is among its competing phases."], "values": {"sites": {"Fe": {"isomer_shift_mm_per_s": 0.18, "quadrupole_splitting_mm_per_s": 0.32, "Vzz_1e21_V_per_m2": 1.66, "asymmetry": 0.97}}}, "structure": {"cell": {"a": 5.712, "b": 3.745, "c": 6.518}, "sites": [["Re", "4c", 0.0325, 0.25, 0.1648], ["Fe", "4c", 0.1389, 0.25, 0.568], ["P", "4c", 0.2666, 0.25, 0.8787]], "relaxed_in": "r²SCAN", "starting_structure": "a calculated one from the Materials Cloud three-dimensional crystals database, as copied in the data set Massive Atomic Diversity"}, "ground_state": {"method": "r²SCAN", "program": "dft", "energy_above_hull_meV_per_atom": 51, "magnetic_order": "none"}, "notes_on_the_results": {"notes": ["At Fe the asymmetry is so near 1 that the quadrupole splitting and Vzz have no sign.", "By Löwdin's projections, Fe's d orbitals hold 7.11 electrons, and dxy + dx²−y² − (dxz + dyz)/2 − dz² is −0.04, with z along the axis of Vzz. These counts move charge from anions to cations, so they compare only between sites with like neighbours, and to about 0.03 electron. A positive imbalance makes Vzz more positive, but uneven p orbitals, which aren't counted, often outweigh it."]}, "run_times": {"this_property": ["r²SCAN single point with electric field gradients (12 atoms, 1,344 k-points): 23 s on 16 vCPUs (AMD EPYC).", "r²SCAN single point with electric field gradients (12 atoms, 648 k-points): 31 s on 4 vCPUs (AMD EPYC).", "r²SCAN single point (12 atoms, 648 k-points): 55 s on 4 vCPUs (AMD EPYC).", "Together these used 12 vCPU-minutes."]}}